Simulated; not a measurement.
{"formula": "AgVCl6", "space_group": "R-3", "property": "orbital make-up of the electronic states", "method": {"name": "r²SCAN, with Löwdin's projections of the states", "program": "our DFT code", "known_error": "In our tests on 61 crystals, our DFT code and VASP agreed within 0.05 eV on a centre and 1 point on a share nine times in ten, but another choice of orbitals often changes a share by 10 to 60% of itself, and typically moves a centre by 0.1 eV, or by 0.3 for an early metal's d and 0.7 for a metal's p."}, "notes": ["Our DFT code projects the states on free atoms' orbitals, made orthogonal by Löwdin's method, and our own script averages over energy, so counts and shares are approximate.", "A shell's centre is the mean energy of the middle 80% of its filled states, over all its element's atoms, and its marks are the means around their 10% and 90% points. Its count includes its share of the bonds, so a formally empty shell has one too.", "Energies are from the valence-band top, and states are counted down to −12 eV, or −17 for V 3d and Cl 3p. A shell may have gaps between its marks, so its centre is a mean and needn't be a level. Weight in a distant band can pull a mark far out, and the centre too.", "The shares of the highest filled and the lowest empty state are means over any states that are degenerate with them. Those within 0.3 eV can differ, since a flatter band nearby can outweigh that state.", "The rest of the states lies in shells that aren't named, such as most elements' outer s, or in no orbital, as between the atoms. Most metals' empty p shells aren't projected on, so their neighbours' counts and shares take in part of that weight.", "The remaining notes are on the crystal's structure and ground state.", "r²SCAN puts Cu's and Ag's filled d levels too high, so such a compound's gap is typically 1 to 2 eV too narrow, and can close."], "structure": {"cell": {"a": 6.121, "c": 16.85}, "sites": [["Ag", "3a", 0, 0, 0], ["V", "3b", 0, 0, 0.5], ["Cl", "18f", 0.016, 0.3118, 0.4227]], "relaxed_in": "r²SCAN", "starting_structure": "a calculated one from the Alexandria database"}, "values": {"filled_shells": {"Ag 4d": {"electrons_per_atom": 9.8, "centre_eV": -2.23, "lower_mark_eV": -3.9, "upper_mark_eV": -0.6}, "V 3d": {"electrons_per_atom": 3.4, "centre_eV": -3.4, "lower_mark_eV": null, "upper_mark_eV": -1.2}, "Cl 3p": {"electrons_per_atom": 5.3, "centre_eV": -2.46, "lower_mark_eV": -4.3, "upper_mark_eV": -0.7}}, "shares_within_0.3_eV_of_the_valence_band_top_percent": {"Cl 3p": 65, "Ag 4d": 30, "V 3d": 3, "the rest": 1}, "shares_within_0.3_eV_of_the_conduction_band_bottom_percent": {"V 3d": 72, "Cl 3p": 24, "Ag 4d": 2, "the rest": 2}, "shares_of_the_highest_filled_state_percent": {"Cl 3p": 69, "Ag 4d": 26, "V 3d": 4, "the rest": 1}, "shares_of_the_lowest_empty_state_percent": {"V 3d": 81, "Cl 3p": 17, "the rest": 2}}, "ground_state": {"method": "r²SCAN", "program": "our DFT code", "energy_above_hull_meV_per_atom": 30, "magnetic_order": "none"}, "notes_on_the_results": {"notes": ["Part of V 3d lies far down, among the s bands, which pull its lower mark down to −7.1 eV, so that isn't given as a value."]}, "run_times": {"this_property": ["Our DFT code, r²SCAN single point with density of states (8 atoms, 6×6×6 k-mesh, 11×11×11 k-mesh for the density of states): 25 s on 16 vCPUs (Intel Xeon)."]}}